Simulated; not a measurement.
{"material": "amorphous SiO₂/largely crystalline HfO₂ with an oxide layer of 50% Ba and 50% P", "family": "dipole layers between amorphous silica and largely crystalline hafnia", "design": {"dopant": "P", "codopant": "Ba", "share": 50}, "added_cations_1e14_per_cm2": {"Ba": 3.63, "P": 3.63}, "method": "Learned potentials made this structure. NEP89 quenched the two films, and PET-MAD relaxed them, and then, with every mass set to 25 u, melted the middle of the stack at 5000 K, held it at 3200 K for 4.5 ps, cooled it to 1400 K in 9 ps and then to 100 K, and relaxed it. r²SCAN at 500 eV (PAW, Γ point, dipole correction) then relaxed it for up to 12 steps, towards 0.12 eV/Å. Atoms tagged 0 stayed where the potentials put them, and those tagged 2 moved as one body. The undoped stacks' and crystalline oxides' values were calculated beforehand in the DFT code, with the same PAW files. A threshold shift is the vacuum step of a blank, which is the same stack with a layer of HfO₂, less this stack's. In trials with P alone, no chain of bonds joined the silica to the hafnia in 3 of 16 cells. The shift of such a cell is that of two separate faces with the oxide between them, and not of a bonded gate stack.", "check_against_measurements": "This method missed its check: for six elements, differences between mean shifts were 0.32 V off, where 0.25 was allowed and predicting no change gives 0.44. That supports a large change's direction, and not its size. The other quantities are unchecked. No measured shift was compared for Ba. No measured shift was compared for P.", "limits": "There is no silicon channel, gate metal or fixed charge, and the layer was put at the interface by hand. The potentials have no explicit long-range electrostatics. PET-MAD's energies favour large dipoles more than r²SCAN's do, so it probably exaggerates differences between layers. The slab's free faces can set its gap. The melt's height is fixed by an assumed volume for each oxide, which the added thickness mostly repeats.", "note": "This is one small glass. Its step scatters from glass to glass by 0.6 to 1.2 V, depending on the layer, so only the mean of many is a prediction. A state's shares are as the DFT code divides it among the atoms, and another division would give other shares.", "zero_of_the_shifts": "The blank only adds HfO₂ to HfO₂, which should shift nothing, yet its vacuum step lies 0.26 ± 0.05 V from that of the stack with no layer, for an unknown cause. So the zero of these shifts is unsure by about that much, and those from the blank were mostly more negative than the measured ones.", "threshold_shift_of_all_cells_V": {"mean": -0.84, "standard_error": 0.082, "cells": 128, "mean_from_the_stack_with_no_layer": -0.575}, "r2SCAN": {"vacuum_step_hafnia_less_silica_eV": -1.435, "slab_gap_eV": 4.042, "highest_filled_state_shares": {"O": 0.96, "Si": 0.04, "Hf": 0.0, "P": 0.0, "Ba": 0.0}, "lowest_empty_state_shares": {"O": 0.44, "Si": 0.0, "Hf": 0.56, "P": 0.0, "Ba": 0.0}, "threshold_shift_V": -0.182, "largest_force_left_eV_per_angstrom": 0.1, "dopants": {"Ba": {"effective_coordination_number": 4.61, "oxygen_bond_angstrom": 2.628, "share_of_its_oxygens_on_Si": 0.44, "share_of_its_oxygens_on_Hf": 0.39}, "P": {"effective_coordination_number": 3.95, "oxygen_bond_angstrom": 1.539, "share_of_its_oxygens_on_Si": 0.06, "share_of_its_oxygens_on_Hf": 0.75}}, "Si_O_Si_bridges": 47, "oxygens_on_one_Si": 3, "O_O_bonds": 0}, "structure_from_the_learned_potentials": {"cell_angstrom": [10.5, 10.5, 30.0], "elements": "O O O O Si O Si O O O O O Si O O Si Si Si O Si Si O O O Si O Si O O Si O O O Si O O O O O Si Si O O Si O O O O O Si Si O O O O O O Si Si O Si O O O Si Si O O Si O O Si O O Hf Hf O O O O O O O O O Hf Hf O Hf O Hf Hf Hf Hf O O Hf O Hf O O O O O O O O Hf Hf O Hf Hf Hf O O O Hf O O O O O O Hf O Hf O O O O O O Hf Hf O O O Hf O O O O Hf Hf P O Ba O O O O P O O O P O O O P O O O Ba Ba Ba", "tags": "1011000011011110101110010000111011011111000100010111010000001110010100101121121211222112121112222122121112122222112222212112111112122121111222121111111111111111111111", "positions_angstrom": [[3.361, 7.737, 10.562], [8.443, 6.073, 7.86], [4.216, 2.748, 11.009], [4.964, 0.805, 9.669], [9.724, 2.888, 8.342], [2.887, 0.908, 8.046], [4.263, 3.494, 7.014], [10.034, 6.24, 5.85], [1.004, 9.215, 10.009], [9.124, 2.04, 12.415], [4.219, 4.968, 6.347], [9.546, 7.782, 12.849], [3.636, 1.767, 9.409], [4.396, 5.326, 10.194], [0.411, 5.604, 12.438], [7.697, 0.242, 5.871], [10.176, 2.059, 11.185], [8.454, 5.959, 6.227], [4.945, 9.472, 11.764], [1.444, 4.745, 11.505], [4.273, 4.274, 11.4], [3.634, 6.554, 8.209], [2.22, 6.694, 6.044], [9.431, 2.017, 9.722], [1.938, 1.7, 6.96], [7.77, 4.581, 5.637], [6.352, 8.117, 6.131], [4.83, 7.526, 5.987], [9.531, 6.513, 10.384], [5.76, 0.01, 10.79], [0.72, 3.306, 11.278], [3.028, 2.708, 6.258], [8.929, 8.823, 9.025], [8.869, 5.499, 9.295], [8.655, 2.882, 7.154], [7.468, 5.028, 10.04], [3.592, 7.66, 13.288], [2.892, 4.599, 12.297], [2.455, 1.148, 10.399], [7.542, 1.975, 12.608], [7.491, 9.409, 8.514], [9.236, 10.458, 5.428], [0.541, 7.594, 7.945], [1.599, 10.414, 10.926], [6.641, 9.567, 5.399], [3.904, 3.24, 8.606], [10.012, 4.357, 8.976], [6.832, 9.648, 9.964], [6.643, 8.289, 7.714], [3.247, 6.343, 9.744], [7.064, 4.784, 11.608], [2.424, 9.686, 12.121], [7.672, 0.173, 7.505], [1.692, 10.189, 18.776], [0.144, 10.117, 7.712], [0.609, 8.67, 5.544], [5.844, 3.1, 6.843], [0.024, 8.908, 8.793], [0.727, 7.261, 6.345], [7.322, 1.73, 5.319], [9.554, 6.443, 12.018], [0.318, 0.633, 11.565], [1.835, 5.582, 10.151], [1.306, 0.767, 5.788], [0.179, 10.134, 6.082], [3.579, 8.512, 11.977], [0.671, 2.4, 7.76], [8.178, 5.602, 12.456], [3.73, 6.478, 6.611], [7.495, 7.1, 5.585], [6.693, 0.734, 11.97], [7.357, 3.101, 6.226], [3.388, 8.791, 21.148], [1.894, 4.834, 20.033], [7.474, 7.072, 24.253], [3.354, 3.52, 20.555], [9.421, 0.33, 18.979], [8.622, 1.823, 24.681], [1.625, 7.902, 17.373], [8.948, 3.574, 22.868], [7.354, 1.946, 20.728], [8.326, 8.674, 15.723], [3.372, 5.319, 24.678], [0.974, 3.57, 22.675], [0.935, 8.822, 24.633], [8.506, 9.702, 17.468], [0.394, 1.682, 19.133], [8.624, 8.821, 24.681], [8.429, 3.575, 20.562], [6.223, 3.575, 22.668], [3.288, 0.17, 20.444], [5.342, 5.635, 19.082], [1.61, 5.99, 18.38], [7.475, 3.573, 24.254], [3.378, 8.826, 24.677], [6.182, 8.824, 24.622], [4.814, 8.825, 23.148], [1.337, 2.542, 17.52], [10.066, 8.823, 23.159], [3.377, 1.823, 24.677], [0.034, 9.716, 16.916], [3.694, 3.573, 22.86], [2.072, 1.85, 20.202], [10.116, 5.764, 18.282], [8.366, 5.895, 16.147], [3.698, 7.073, 22.868], [8.564, 7.913, 18.389], [4.814, 1.825, 23.147], [7.477, 0.072, 24.254], [0.933, 1.824, 24.636], [10.065, 1.824, 23.16], [2.227, 3.571, 24.258], [8.389, 0.267, 20.746], [4.42, 3.882, 18.994], [8.947, 7.076, 22.862], [6.177, 5.324, 24.625], [2.227, 7.073, 24.258], [6.224, 7.071, 22.666], [0.976, 7.076, 22.674], [7.302, 3.257, 16.38], [3.697, 0.076, 22.861], [9.417, 5.366, 21.042], [7.362, 4.77, 19.178], [2.232, 0.072, 24.259], [6.122, 7.243, 14.68], [9.523, 7.12, 19.973], [9.484, 3.153, 18.885], [1.9, 2.947, 15.083], [9.893, 1.805, 21.023], [0.93, 5.327, 24.626], [4.404, 1.723, 21.05], [8.62, 5.326, 24.677], [4.811, 5.322, 23.15], [2.752, 6.932, 20.916], [6.181, 1.826, 24.621], [6.187, 8.976, 17.392], [3.462, 6.689, 19.045], [8.68, 4.437, 17.416], [9.378, 8.862, 21.042], [8.95, 0.073, 22.868], [0.976, 0.072, 22.678], [6.225, 0.072, 22.668], [6.936, 7.236, 16.378], [10.061, 5.326, 23.153], [1.213, 3.496, 16.304], [1.904, 4.887, 16.652], [10.418, 7.189, 15.283], [5.855, 7.75, 19.596], [5.543, 6.007, 17.183], [4.616, 9.976, 19.092], [1.002, 7.332, 19.932], [6.885, 1.924, 15.754], [5.551, 4.965, 12.271], [10.214, 3.811, 16.128], [7.077, 9.955, 19.373], [5.864, 9.102, 18.906], [7.058, 3.197, 11.743], [5.406, 1.685, 15.685], [7.703, 0.821, 16.431], [1.503, 9.461, 17.379], [2.458, 10.02, 16.36], [4.321, 5.405, 21.098], [7.364, 1.936, 14.214], [4.186, 5.684, 14.705], [3.286, 0.861, 14.483], [7.336, 8.901, 13.338]]}, "structure_after_r2SCAN": {"cell_angstrom": [10.5, 10.5, 30.0], "elements": "O O O O Si O Si O O O O O Si O O Si Si Si O Si Si O O O Si O Si O O Si O O O Si O O O O O Si Si O O Si O O O O O Si Si O O O O O O Si Si O Si O O O Si Si O O Si O O Si O O Hf Hf O O O O O O O O O Hf Hf O Hf O Hf Hf Hf Hf O O Hf O Hf O O O O O O O O Hf Hf O Hf Hf Hf O O O Hf O O O O O O Hf O Hf O O O O O O Hf Hf O O O Hf O O O O Hf Hf P O Ba O O O O P O O O P O O O P O O O Ba Ba Ba", "tags": "1011000011011110101110010000111011011111000100010111010000001110010100101121121211222112121112222122121112122222112222212112111112122121111222121111111111111111111111", "positions_angstrom": [[3.402, 7.75, 10.537], [8.443, 6.073, 7.86], [4.244, 2.729, 10.979], [5.029, 0.832, 9.593], [9.724, 2.888, 8.342], [2.887, 0.908, 8.046], [4.263, 3.494, 7.014], [10.034, 6.24, 5.85], [1.019, 9.186, 9.999], [9.173, 2.056, 12.393], [4.219, 4.968, 6.347], [9.649, 7.772, 12.75], [3.666, 1.758, 9.403], [4.424, 5.331, 10.188], [0.431, 5.541, 12.411], [7.697, 0.242, 5.871], [10.207, 2.051, 11.152], [8.454, 5.959, 6.227], [4.899, 9.55, 11.75], [1.482, 4.712, 11.479], [4.302, 4.257, 11.371], [3.634, 6.554, 8.209], [2.22, 6.694, 6.044], [9.428, 2.009, 9.708], [1.938, 1.7, 6.96], [7.77, 4.581, 5.637], [6.352, 8.117, 6.131], [4.83, 7.526, 5.987], [9.565, 6.51, 10.344], [5.762, 0.028, 10.751], [0.779, 3.271, 11.214], [3.028, 2.708, 6.258], [8.93, 8.837, 9.042], [8.873, 5.497, 9.282], [8.655, 2.882, 7.154], [7.466, 5.049, 10.018], [3.638, 7.637, 13.253], [2.925, 4.567, 12.268], [2.547, 1.061, 10.421], [7.588, 1.972, 12.553], [7.491, 9.409, 8.514], [9.236, 10.458, 5.428], [0.541, 7.594, 7.945], [1.618, 10.371, 10.924], [6.641, 9.567, 5.399], [3.904, 3.24, 8.606], [10.012, 4.357, 8.976], [6.808, 9.6, 9.963], [6.643, 8.289, 7.714], [3.27, 6.347, 9.743], [7.091, 4.782, 11.585], [2.379, 9.621, 12.145], [7.672, 0.173, 7.505], [1.83, 10.144, 18.554], [0.144, 10.117, 7.712], [0.609, 8.67, 5.544], [5.844, 3.1, 6.843], [0.024, 8.908, 8.793], [0.727, 7.261, 6.345], [7.322, 1.73, 5.319], [9.603, 6.409, 11.969], [0.338, 0.621, 11.517], [1.865, 5.58, 10.145], [1.306, 0.767, 5.788], [0.179, 10.134, 6.082], [3.588, 8.511, 11.962], [0.671, 2.4, 7.76], [8.212, 5.604, 12.416], [3.73, 6.478, 6.611], [7.495, 7.1, 5.585], [6.732, 0.745, 11.898], [7.357, 3.101, 6.226], [3.546, 8.754, 20.921], [2.067, 4.75, 19.787], [7.704, 7.017, 24.006], [3.534, 3.462, 20.322], [9.556, 0.312, 18.738], [8.852, 1.767, 24.433], [1.784, 7.857, 17.186], [9.178, 3.518, 22.62], [7.55, 1.892, 20.496], [8.434, 8.663, 15.511], [3.601, 5.263, 24.431], [1.204, 3.514, 22.428], [1.165, 8.766, 24.386], [8.63, 9.66, 17.267], [0.551, 1.643, 18.898], [8.853, 8.765, 24.434], [8.613, 3.524, 20.356], [6.452, 3.519, 22.421], [3.442, 0.13, 20.212], [5.514, 5.567, 18.864], [1.768, 5.931, 18.174], [7.704, 3.517, 24.007], [3.607, 8.77, 24.43], [6.411, 8.768, 24.375], [5.043, 8.769, 22.9], [1.465, 2.471, 17.251], [10.295, 8.767, 22.911], [3.606, 1.767, 24.43], [0.171, 9.641, 16.698], [3.923, 3.517, 22.613], [2.245, 1.812, 19.949], [10.267, 5.751, 18.07], [8.512, 5.869, 15.941], [3.928, 7.018, 22.62], [8.713, 7.883, 18.19], [5.043, 1.769, 22.9], [7.707, 0.016, 24.007], [1.162, 1.768, 24.388], [10.295, 1.768, 22.912], [2.457, 3.516, 24.01], [8.564, 0.207, 20.524], [4.589, 3.826, 18.753], [9.176, 7.02, 22.615], [6.407, 5.268, 24.378], [2.457, 7.017, 24.011], [6.454, 7.016, 22.419], [1.206, 7.02, 22.427], [7.42, 3.229, 16.281], [3.927, 0.02, 22.614], [9.634, 5.305, 20.816], [7.533, 4.752, 19.002], [2.461, 0.016, 24.012], [6.25, 7.183, 14.445], [9.693, 7.066, 19.752], [9.658, 3.129, 18.667], [1.978, 2.947, 14.816], [10.092, 1.75, 20.792], [1.159, 5.271, 24.379], [4.582, 1.666, 20.807], [8.849, 5.27, 24.43], [5.04, 5.266, 22.902], [2.944, 6.9, 20.682], [6.411, 1.77, 24.374], [6.341, 8.895, 17.212], [3.62, 6.628, 18.812], [8.822, 4.428, 17.228], [9.597, 8.821, 20.805], [9.18, 0.017, 22.621], [1.205, 0.016, 22.431], [6.454, 0.016, 22.421], [7.071, 7.194, 16.132], [10.291, 5.27, 22.906], [1.319, 3.455, 16.065], [2.031, 4.828, 16.441], [10.576, 7.195, 15.125], [5.975, 7.687, 19.415], [5.698, 5.967, 16.972], [4.765, 9.916, 18.872], [1.175, 7.258, 19.729], [6.92, 1.915, 15.684], [5.578, 4.919, 12.254], [10.326, 3.788, 15.923], [7.213, 9.872, 19.22], [6.009, 9.034, 18.715], [7.119, 3.195, 11.685], [5.43, 1.777, 15.615], [7.687, 0.774, 16.342], [1.643, 9.41, 17.163], [2.591, 9.964, 16.139], [4.517, 5.345, 20.856], [7.386, 1.895, 14.144], [4.249, 5.658, 14.64], [3.385, 0.884, 14.305], [7.446, 8.877, 13.126]]}, "run_times": ["melt and quench of 2 cells with the learned potential PET-MAD, 64 runs (166 atoms): 2,567 to 7,205 s each on 4 vCPUs (AMD EPYC, Intel Xeon).", "r²SCAN relaxation, 128 runs (166 atoms): 124 to 1,775 s each on 16 vCPUs (AMD EPYC, Intel Xeon).", "HSE06 single point, 4 runs (166 atoms): 391 to 830 s each on 16 vCPUs (AMD EPYC)."]}